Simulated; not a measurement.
{"formula": "KMnF3", "space_group": "Pm-3m", "property": "relaxed structure and ground state", "method": {"name": "BLYP", "program": "dft", "in_general": "The crystal is relaxed with density functional theory in a plane-wave PAW code, using BLYP, a GGA functional, with spin. DFT starts from a learned potential's guess (PET-MAD or PET-OMat) where that lies near the starting structure, and from the starting structure too where the guess goes far. A few collinear magnetic orders are tried wherever a moment survives, and the relaxation keeps the starting symmetry unless such an order lowers it. All this is at 0 K, for perfectly ordered crystals, without zero-point energy, spin–orbit coupling, a Hubbard U or long-range dispersion forces."}, "values": {"volume_Å3_per_atom": 15.75, "density_g_per_cm3": 3.18, "formation_energy_eV_per_atom": -2.704, "band_gap_eV": 2.49, "least_direct_gap_eV": 2.64, "magnetic_order": "antiferromagnetic", "net_spin_moment_μB_per_formula_unit": 0.0, "largest_atomic_spin_moment_μB": 4.16}, "structure": {"cell": {"a": 4.286}, "sites": [["K", "1a", 0, 0, 0], ["Mn", "1b", 0.5, 0.5, 0.5], ["F", "3c", 0, 0.5, 0.5]], "relaxed_in": "BLYP", "starting_structure": "a measured one from the Crystallography Open Database", "before_relaxation": {"space_group": "Pm-3m", "cell": {"a": 4.189}, "sites": [["K", "1a", 0, 0, 0], ["Mn", "1b", 0.5, 0.5, 0.5], ["F", "3c", 0, 0.5, 0.5]]}}, "measured": ["Measured at 298 K: a = 4.189 Å (Ivanov et al., Acta Crystallographica B, 2004; COD 2102562). The relaxed volume is 7.1% larger."], "notes_on_the_results": {"notes": ["Relaxed KMnF₃: space group Pm-3m, 5 atoms in the primitive cell, 15.75 Å³ per atom, 3.18 g/cm³", "Neighbours: K has 12 F at 3.03 Å [KF₁₂ cuboctahedron]. Mn has 6 F at 2.14 Å [MnF₆ octahedron]. F has 2 Mn at 2.14 Å (180° apart) and 4 K at 3.03 Å. The shortest K–Mn distance is 3.71 Å.", "Formation energy: −2.704 eV per atom, from bcc K (space group Im-3m), α-Mn (space group I-43m, taken as ferrimagnetic, unlike the real metal) and F₂ molecules.", "Magnetism: antiferromagnetic, with no net moment. Spins are opposed in all of the Mn–Mn pairs at 4.29 Å and in none at 6.06 Å. The spins form alternating (111) layers, 2.5 Å apart. The pairs that F bridges at over 140° are Mn–F–Mn at 4.29 Å (180°), all opposed. The moments within atomic spheres, whose radii are about 0.4 of each atom's shortest bond and so grow with it, are Mn ±4.16 μB.", "This is the lowest state found from four collinear starts. On the structure relaxed from parallel spins, rougher runs with fewer k-points give the states these energies in meV per Mn, by the share of Mn–Mn pairs that are opposed: this order (all at 4.29 Å), −82; 2/3 at 4.29 Å, −57; 1/3 at 4.29 Å, −30; parallel, 0. With the full k-points, and relaxed only where that promised a gain, this state lies 82 meV per Mn below parallel spins. This order promised next to none, so its structure is the one to which the parallel start relaxed.", "Band gap (BLYP): 2.49 eV, indirect. The least direct gap is 2.64 eV. That is in the zone of the magnetic cell, which is twice as large as the crystal's primitive cell and folds its bands."]}, "run_times": {"this_calculation": ["BLYP single point, 9 runs (spin-polarised): from 3 s (5 atoms, 128 k-points) to 5 s (10 atoms, 6×6×6 k-mesh) on 4 vCPUs (AMD EPYC), summing to 34 s.", "BLYP relaxation (5 atoms, 128 k-points, spin-polarised, 5 steps): 5 s on 4 vCPUs (AMD EPYC).", "BLYP single point with band energies, 2 runs (10 atoms, 6×6×6 k-mesh, spin-polarised): 6 s (bands at 12 k-points) and 8 s (bands at 32 k-points) on 4 vCPUs (AMD EPYC).", "Together these used 3.5 vCPU-minutes."]}}